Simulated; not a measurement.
{"formula": "Hf6Ni16Ge7", "space_group": "Fm-3m", "property": "orbital make-up of the electronic states", "method": {"name": "r²SCAN, with Löwdin's projections of the states", "program": "our DFT code", "known_error": "In our tests on 61 crystals, our DFT code and VASP agreed within 0.05 eV on a centre and 1 point on a share nine times in ten, but another choice of orbitals often changes a share by 10 to 60% of itself, and typically moves a centre by 0.1 eV, or by 0.3 for an early metal's d and 0.7 for a metal's p."}, "notes": ["Our DFT code projects the states on free atoms' orbitals, made orthogonal by Löwdin's method, and our own script averages over energy, so counts and shares are approximate.", "A shell's centre is the mean energy of the middle 80% of its filled states, over all its element's atoms, and its marks are the means around their 10% and 90% points. Its count includes its share of the bonds, so a formally empty shell has one too.", "Energies are from the Fermi level, and states are counted down to −12 eV, or −17 for Hf 5d, Ge 4s and Ge 4p. A shell may have gaps between its marks, so its centre is a mean and needn't be a level. Weight in a distant band can pull a mark far out, and the centre too.", "Densities of states are of both spins, and are converged to about 5%, except beside narrow peaks and in dips. Those at the Fermi level are averaged over about 0.1 eV, so beside a steep edge they take in its tail.", "The rest of the states lies in shells that aren't named, such as most elements' outer s, or in no orbital, as between the atoms. Most metals' empty p shells aren't projected on, so their neighbours' counts and shares take in part of that weight.", "These states are calculated without spin–orbit coupling, which would split Hf 5d."], "structure": {"cell": {"a": 11.504}, "sites": [["Hf", "24e", 0.2948, 0, 0], ["Ni", "32f", 0.1185, 0.1185, 0.1185], ["Ni", "32f", 0.3316, 0.3316, 0.3316], ["Ge", "4a", 0, 0, 0], ["Ge", "24d", 0, 0.25, 0.25]], "relaxed_in": "r²SCAN", "starting_structure": "a calculated one from the Materials Project"}, "values": {"filled_shells": {"Hf 5d": {"electrons_per_atom": 3.1, "centre_eV": -2.71, "lower_mark_eV": -6.8, "upper_mark_eV": -0.5}, "Ni 3d": {"electrons_per_atom": 8.9, "centre_eV": -2.25, "lower_mark_eV": -4.0, "upper_mark_eV": -0.9}, "Ge 4s": {"electrons_per_atom": 1.3, "centre_eV": -10.19, "lower_mark_eV": -11.5, "upper_mark_eV": -5.7}, "Ge 4p": {"electrons_per_atom": 3.3, "centre_eV": -4.52, "lower_mark_eV": -6.6, "upper_mark_eV": -1.3}}, "states_at_the_fermi_level_per_eV_per_atom": 0.52, "mean_states_per_eV_per_atom_in_ranges_from_the_fermi_level": {"−1.5 to 0 eV": 0.97, "−0.3 to 0 eV": 0.6, "0 to 0.3 eV": 0.56, "0 to 1.5 eV": 0.46}, "shares_at_the_fermi_level_percent": {"Ni 3d": 54, "Hf 5d": 23, "Ge 4p": 13, "Ge 4s": 1, "the rest": 9}, "states_at_the_fermi_level_per_eV_per_atom_of_its_element": {"Hf 5d": 0.57, "Ni 3d": 0.51, "Ge 4s": 0.027, "Ge 4p": 0.28}}, "ground_state": {"method": "r²SCAN", "program": "our DFT code", "energy_above_hull_meV_per_atom": 0, "magnetic_order": "none"}, "notes_on_the_results": {"notes": ["Within 1.5 eV of the Fermi level the density of states, per eV and atom and averaged over about 0.1 eV, is highest (1.75) at the lower end of that range. Within 1.5 eV of the Fermi level it is lowest (0.25) at the upper end of that range."]}, "run_times": {"this_property": ["Our DFT code, r²SCAN single point with density of states (29 atoms, 6×6×6 k-mesh, 10×10×10 k-mesh for the density of states): 59 s on 16 vCPUs (AMD EPYC)."]}}